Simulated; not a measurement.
{"formula": "CuInTe2", "space_group": "I-42d", "property": "the elastic constants, and the bulk, shear and Young's moduli", "method": {"name": "small strains, starting from the crystal as relaxed in PBEsol", "program": "our DFT code", "run_in": "PBEsol", "as_run": ["Our DFT code strained the relaxed crystal, in PBEsol."], "in_general": "The cell is strained slightly along each independent direction, its atoms are relaxed, and the elastic constants are read from the stresses, in the ground state's own method and magnetic order. The moduli are Hill's means for a dense polycrystal at 0 K. They say how a perfect crystal gives at first, and nothing of when it yields or breaks. Our DFT code, VASP or ABINIT gives the forces and stresses, and our own scripts fit the constants to them. Outside our DFT code they also relax the atoms, and they correct VASP's stress for its cutoff."}, "notes": ["Our DFT code strained the relaxed crystal, in PBEsol."], "structure": {"cell": {"a": 6.179, "c": 12.389}, "sites": [["Cu", "4a", 0, 0, 0], ["In", "4b", 0, 0, 0.5], ["Te", "8d", 0.2129, 0.25, 0.125]], "relaxed_in": "PBEsol", "starting_structure": "a measured one from the Crystallography Open Database"}, "values": {"bulk_modulus_in_GPa": 51, "shear_modulus_in_GPa": 21, "Young's_modulus_in_GPa": 55}, "notes_on_the_results": {"notes": ["Elastic constants in GPa (atoms relaxed under strains of about 2%, x along a and y in the plane of a and b): C₁₁ = 68.3, C₁₂ = 42.8, C₁₃ = 42.0, C₃₃ = 67.8, C₄₄ = 28.6, C₆₆ = 29.2.", "A polycrystal, by Hill's mean: bulk modulus 50.9 GPa, shear modulus 20.9 GPa, Young's modulus 55.1 GPa, Poisson's ratio 0.32."]}, "run_times": {"this_calculation": ["Our DFT code, PBEsol relaxation in a fixed cell for the elastic constants, 4 runs (8 atoms, 11×11×11 k-mesh): from 4.0 min (5 steps) to 8.1 min (6 steps) on 16 vCPUs (Intel Xeon), summing to 23 min."]}}